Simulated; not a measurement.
{"material": "amorphous Nb₄₆Hf₃₃Ti₂₁ oxide", "family": "optical oxide films and glasses", "design": {"base": "Nb", "second": "Ti", "second_percent": 21, "third": "Hf", "third_percent": 33, "fourth": null, "fourth_percent": 0}, "nominal_atomic_percent": {"Hf": 10.22, "Nb": 14.24, "O": 69.04, "Ti": 6.5}, "method": "One cell of this glass, which learned potentials quenched from the melt and DFT then relaxed. One cell's values scatter about the glass's. Springs kept the hot anions from pairing. So fast a quench leaves more disorder than a real glass has, and the composition may really crystallise or unmix. VASP then calculated the cells in r²SCAN+rVV10 at one k-point, without spin. A cell counts as relaxed if no force is over 0.15 eV/Å. A learned potential proposes how the ions follow a strain or a field, and directions in which it slides are pinned. That can leave one cell's modulus a fifth too high. The moduli are Voigt's averages, an upper bound. Neighbours are counted within 1.32 times the cation's usual distance to its three nearest anions, and their means are over the cations. The mean bond length averages each kind of bond's median. The formation energy is from the elements' crystals and molecules, whose runs had their own cutoff and k-meshes, with no correction. The electrons' responses are plain r²SCAN's. The spectrum is of independent electrons on a finer mesh, with the empty bands raised by HSE06's shift. Tauc's line is fitted where α is 30,000 to 200,000 per cm, and no gap is given where it ends well below the cells' lowest transitions. The index is at 633 nm, from ε∞ in a finite field, with that spectrum's dispersion.", "check_against_measurements": {"summary": "Against measurements on dense films and bulk glasses of oxides and oxynitrides, this method's mean error, and its root-mean-square error in a change, were: density 1% low and 5% (45 cases); Young's modulus 18% low and 21% (29 cases); index 1% high and 3% (34 cases); dielectric constant κ 3% low and 37% (76 cases); Tauc gap 13% low and 23% (31 cases, and 1 with no value). Over amorphous materials of all sorts, they were 1% high and 2% for 50 bond lengths, and 1% high and 13% for 53 coordination numbers. No formation energy or thermal conductivity was compared.", "properties": {"density": {"bar": "met", "least_change_taken_as_resolved": "12%"}, "Young's modulus": {"bar": "missed, with an error in a change of 21% (23% among films), against a bar of 11% and 64% for predicting no change", "least_change_taken_as_resolved": "26%"}, "refractive index": {"bar": "missed, with an error in a change of 4.1% among films, against a bar of 3.5% and 19% for predicting no change", "least_change_taken_as_resolved": "7%"}, "dielectric constant κ": {"bar": "missed, with an error in a change of 37% (45% among films), against a bar of 15% and 90% for predicting no change", "least_change_taken_as_resolved": "57%"}, "Tauc gap": {"bar": "missed, with an error in a change of 23%, against a bar of 9% and 39% for predicting no change", "least_change_taken_as_resolved": "26%"}, "mean bond length": {"bar": "missed, with an error in a change of 2.7% among films, against a bar of 2% and 22% for predicting no change", "least_change_taken_as_resolved": "4%"}, "mean coordination number": {"bar": "missed, with an error in a change of 13% (15% among films), against a bar of 10% and 69% for predicting no change", "least_change_taken_as_resolved": "17%"}}}, "atoms_in_the_cell": {"Hf": 10, "Nb": 14, "O": 67, "Ti": 6}, "density_g_per_cm3": 5.754, "youngs_modulus_gpa": 114.883, "mean_coordination": 6.133, "mean_bond_length_angstrom": 2.023, "formation_energy_ev_per_atom": -3.187, "static_dielectric_constant": 21.428, "refractive_index": 2.177, "tauc_gap_ev": 4.133, "bulk_modulus_gpa": 102.762, "shear_modulus_gpa": 43.726, "electronic_dielectric_constant": 4.516, "hse06_gap_between_levels_at_gamma_ev": 4.155, "failures": [], "structure_from_the_learned_potential": {"cubic_cell_side_angstrom": 10.881, "positions_angstrom": {"Hf": [[2.675, 8.694, 3.08], [2.501, 7.819, 8.119], [6.533, 9.13, 2.141], [2.774, 6.281, 5.213], [10.766, 6.901, 3.1], [6.036, 4.993, 2.953], [5.494, 7.252, 5.645], [10.824, 8.753, 6.234], [10.615, 6.119, 9.21], [3.657, 3.672, 0.229]], "Nb": [[0.591, 2.622, 9.325], [7.729, 6.608, 0.427], [0.967, 3.471, 3.151], [4.605, 6.931, 0.321], [9.908, 8.87, 0.794], [1.806, 0.127, 7.805], [8.859, 6.128, 6.1], [9.403, 0.738, 2.199], [1.057, 3.772, 6.307], [9.671, 4.171, 0.858], [6.314, 1.815, 0.728], [6.561, 1.882, 4.106], [4.178, 10.006, 10.098], [6.844, 3.957, 6.358]], "O": [[8.267, 4.764, 7.318], [8.132, 1.77, 0.773], [1.446, 7.23, 6.362], [10.488, 2.631, 1.899], [1.393, 2.191, 7.41], [9.934, 7.04, 7.487], [2.382, 3.605, 2.107], [5.607, 9.247, 6.385], [0.956, 9.213, 7.969], [4.562, 9.544, 2.79], [3.664, 8.145, 4.779], [6.11, 0.344, 2.008], [5.628, 5.475, 6.729], [3.575, 3.334, 8.91], [0.393, 0.023, 6.343], [5.666, 0.546, 10.056], [4.006, 5.487, 9.855], [5.17, 1.007, 7.152], [9.923, 7.264, 4.847], [0.539, 8.523, 1.977], [5.593, 3.076, 10.368], [0.158, 5.197, 0.298], [0.631, 0.706, 9.201], [3.929, 6.917, 7.054], [3.777, 8.034, 9.79], [3.312, 9.727, 8.218], [8.838, 5.508, 10.212], [1.751, 4.603, 4.584], [5.667, 3.412, 7.786], [3.323, 0.928, 9.114], [10.71, 0.445, 3.43], [4.607, 1.182, 4.111], [1.836, 6.836, 3.504], [9.275, 7.159, 1.805], [1.755, 3.007, 10.618], [6.335, 6.6, 10.139], [9.02, 9.62, 6.005], [6.257, 6.938, 1.856], [2.771, 4.685, 6.787], [2.422, 10.854, 3.162], [6.229, 2.981, 2.353], [8.468, 9.973, 2.455], [3.144, 10.363, 0.603], [7.91, 8.563, 0.419], [4.152, 1.886, 1.204], [10.379, 4.62, 5.838], [7.925, 4.894, 1.594], [2.851, 0.175, 5.954], [3.377, 7.507, 1.542], [4.672, 5.041, 1.395], [1.023, 2.312, 4.766], [5.797, 3.622, 4.628], [10.143, 10.73, 0.614], [5.412, 8.936, 0.37], [7.464, 2.275, 5.816], [10.327, 7.981, 10.16], [4.755, 5.944, 4.235], [7.473, 7.468, 6.358], [6.733, 8.336, 4.071], [1.037, 9.227, 4.563], [10.565, 4.906, 2.802], [1.591, 6.552, 9.235], [0.371, 4.295, 8.244], [8.273, 1.739, 3.408], [7.608, 5.319, 4.812], [9.844, 2.99, 10.195], [6.589, 0.065, 4.902]], "Ti": [[1.217, 0.22, 4.683], [4.847, 1.908, 8.795], [4.052, 0.464, 2.448], [4.257, 4.861, 8.027], [4.746, 10.855, 5.825], [7.361, 9.358, 5.5]]}}, "structure_relaxed_by_dft": {"cubic_cell_side_angstrom": 10.865, "positions_angstrom": {"Hf": [[2.667, 8.689, 3.084], [2.498, 7.803, 8.105], [6.536, 9.126, 2.143], [2.779, 6.257, 5.192], [10.755, 6.891, 3.078], [6.036, 4.988, 2.952], [5.493, 7.241, 5.649], [10.815, 8.718, 6.222], [10.582, 6.114, 9.188], [3.658, 3.672, 0.242]], "Nb": [[0.589, 2.613, 9.333], [7.713, 6.612, 0.416], [0.972, 3.438, 3.156], [4.595, 6.935, 0.332], [9.88, 8.877, 0.794], [1.797, 0.114, 7.794], [8.842, 6.105, 6.066], [9.415, 0.764, 2.173], [1.049, 3.762, 6.313], [9.671, 4.209, 0.875], [6.307, 1.811, 0.72], [6.548, 1.867, 4.091], [4.166, 9.993, 10.075], [6.816, 3.932, 6.344]], "O": [[8.247, 4.749, 7.288], [8.126, 1.736, 0.768], [1.454, 7.213, 6.353], [10.478, 2.631, 1.895], [1.386, 2.177, 7.416], [9.913, 7.03, 7.454], [2.394, 3.591, 2.12], [5.605, 9.226, 6.394], [0.947, 9.188, 7.972], [4.556, 9.529, 2.782], [3.661, 8.15, 4.785], [6.106, 0.365, 2.051], [5.646, 5.474, 6.742], [3.574, 3.327, 8.904], [0.384, 0.007, 6.338], [5.669, 0.554, 10.053], [4.007, 5.484, 9.844], [5.153, 0.986, 7.147], [9.921, 7.243, 4.828], [0.531, 8.515, 1.962], [5.591, 3.097, 10.369], [0.164, 5.243, 0.298], [0.658, 0.697, 9.215], [3.919, 6.881, 7.045], [3.761, 8.039, 9.775], [3.324, 9.715, 8.165], [8.811, 5.49, 10.195], [1.717, 4.6, 4.576], [5.655, 3.392, 7.772], [3.335, 0.91, 9.115], [10.722, 0.466, 3.411], [4.589, 1.197, 4.107], [1.836, 6.828, 3.498], [9.252, 7.146, 1.796], [1.76, 3.02, 10.614], [6.321, 6.603, 10.113], [9.025, 9.604, 5.967], [6.247, 6.944, 1.851], [2.775, 4.656, 6.767], [2.428, 10.842, 3.17], [6.222, 2.987, 2.351], [8.485, 9.961, 2.432], [3.13, 10.334, 0.595], [7.88, 8.569, 0.426], [4.159, 1.881, 1.194], [10.347, 4.595, 5.813], [7.905, 4.894, 1.597], [2.832, 0.202, 5.948], [3.346, 7.503, 1.528], [4.665, 5.05, 1.403], [1.037, 2.3, 4.779], [5.772, 3.612, 4.627], [10.161, 10.727, 0.598], [5.402, 8.928, 0.379], [7.443, 2.248, 5.808], [10.26, 7.952, 10.143], [4.745, 5.94, 4.237], [7.466, 7.465, 6.346], [6.73, 8.324, 4.062], [1.038, 9.209, 4.548], [10.559, 4.89, 2.781], [1.575, 6.542, 9.221], [0.364, 4.282, 8.233], [8.26, 1.722, 3.395], [7.583, 5.328, 4.77], [9.834, 2.999, 10.198], [6.551, 0.044, 4.887]], "Ti": [[1.215, 0.224, 4.689], [4.844, 1.907, 8.789], [4.052, 0.465, 2.452], [4.248, 4.87, 8.018], [4.724, 10.817, 5.823], [7.363, 9.34, 5.499]]}}, "run_times": ["melt and quench on the learned potential PET-MAD-S 1.6 (with VASP's single points, to correct its pressure), 6 runs (97 to 100 atoms): 5,981 to 18,833 s each on 4 vCPUs (AMD EPYC).", "r²SCAN+rVV10 relaxation in VASP, 6 runs (97 to 100 atoms): 315 to 3,572 s each on 16 vCPUs (AMD EPYC, Intel Xeon).", "r²SCAN response to a field in VASP, 4 runs (97 to 100 atoms): 1,879 to 3,995 s each on 16 vCPUs (AMD EPYC, Intel Xeon).", "r²SCAN+rVV10 force constants in VASP, 4 runs (97 to 100 atoms): 872 to 1,062 s each on 16 vCPUs (AMD EPYC).", "r²SCAN+rVV10 elastic constants in VASP, 6 runs (97 to 100 atoms): 962 to 2,065 s each on 16 vCPUs (AMD EPYC, Intel Xeon).", "HSE06 levels in VASP, 4 runs (97 to 100 atoms): 271 to 366 s each on 16 vCPUs (AMD EPYC, Intel Xeon).", "r²SCAN optical spectrum in VASP, 4 runs (97 to 100 atoms): 655 to 792 s each on 16 vCPUs (Intel Xeon).", "r²SCAN response to a field in VASP (again, by damped steps, as the Born charges had missed their sum rule) (97 atoms): 6,928 s on 16 vCPUs (AMD EPYC)."]}